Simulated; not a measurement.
{"title": "Selective deposition: the packing of a layer of benzotriazole on bare TiN(100)", "series": [{"series": "Selective deposition: a layer of benzotriazole on each surface", "what_changes": "the surface"}, {"series": "Selective deposition: a layer of each inhibitor on bare TiN(100)", "what_changes": "the inhibitor"}], "layer": "a layer of C₆H₄N₃ from benzotriazole, held by N–Ti bonds", "equation": "benzotriazole → C₆H₄N₃* + ½ H₂", "notation": "A star marks what is bound to the surface.", "method": {"slab": "The slab was cut from the bulk crystal, with 4 atomic layers. The lowest 2 are held at the bulk's places. Its pattern was then repeated in a wider cell. For this record DFT relaxed all but the 80 held atoms of the slab's 160 (Ti₈₀N₈₀), in a periodic cell of 13.36 by 13.36 Å at 90° (1.78 nm²) that is 25 Å high.", "dft": "Plane-wave PAW DFT, with a cutoff of 510 eV (around which the plane waves fade out), a 2×2 mesh of k-points shifted from Γ by 0.5 and 0.5 of a step, Gaussian smearing of 0.2 eV and a dipole correction. Each gas is one molecule in a box, at the same cutoff. Structures were converged on r²SCAN+rVV10's own forces, nearly always to 0.04 eV/Å, and to 0.1 unless a doubt says otherwise, by our optimiser, in which a learned potential only chooses the next point. Each energy is then a single point with a search for lower electronic states, magnetic ones included. The values in optB88-vdW, rev-vdW-DF2 and RPBE are such single points on r²SCAN+rVV10's structures, and not those methods' own minima or saddles. RPBE has no dispersion term, so can put a state that dispersion binds, as it does a large adsorbed molecule, far too high.", "form": "Its form is the product of a first reaction on the clean face: scission of its N–H bond at the face's N. Our rule on r²SCAN+rVV10's rates picked it as the likeliest to last, of the forms that were calculated. The hydrogen that it leaves on the face is taken to go as H₂, with no barrier calculated. The fragment may well go on to lose more, which this layer leaves out.", "search": "Molecules were added one at a time, from 981 starts in all, which the potential PET-MAD (PET-MAD-S 1.6, learned from r²SCAN without spin), with D3(BJ) added, relaxed and ranked. The molecules could change their sites, and evenly spaced starts were tried too. The best were also annealed from 450 K with a second learned potential. At each listed coverage DFT took a few steps from the best few of each search, and relaxed the lowest. A lower packing may exist."}, "known_errors": ["This method's transition states missed our check against measurements: r²SCAN+rVV10 put 18 of 19, mostly of small molecules on silicon and metals, lower against the gas than experiments do, and was off by 0.38 eV on average (76% of their mean size, or 3.7 decades in a rate at 250 °C), and rev-vdW-DF2 by 0.30 eV (59%). A second check judged r²SCAN+rVV10's mean errors by pass marks that we fixed beforehand. Its measurements are mostly of small molecules, and its desorptions mostly of weakly bound ones, near 200 K. The 55 free-energy barriers to desorption from metals were 22% off, mostly too high, which passes, but is no better than guessing one value for all (rev-vdW-DF2 was 30% off, mostly too low, and misses). Without Au and Ag r²SCAN+rVV10's error is 32%, which would miss. The 31 on bare oxides and graphite were 18% off, which passes (rev-vdW-DF2 was 29% off, and misses). The 20 prefactors of desorption were 1.5 decades off, mostly too high, which only just passes, but is no better than guessing one value for all. The 16 free-energy barriers to a first reaction on metals were 26% off, mostly too low, which misses (rev-vdW-DF2 was 26% off, mostly too low, and misses). The 14 free-energy barriers to a layer's decomposition on metals were 51% off, mostly too high, which misses, and is no better than guessing one value for all (rev-vdW-DF2 was 50% off, and misses). The worst was four times too high, in a perfect layer that left its fragments no free site, and 3 more layers gave no value. The 10 chances that a precursor reacts at a collision were 4.2 decades off, too high in 8, which misses, and is no better than guessing one value for all (rev-vdW-DF2 was 4.0 decades off, too high in 8, and misses). About half of those references are our estimates from the dose that saturates a face, whereas the calculation is for its best site. The 12 chances that H₂ or CH₄ reacts at a collision with a metal were 1.6 decades off, too high in 12, which passes (rev-vdW-DF2 was 1.0 decades off, too high in 10, and passes). The 43 full layers' densities were 27% off, which misses. On metals the outcome was right for 42 of 43 molecules that react on heating, and 18 of 27 that leave whole, which misses. Another 5 of its slowest cases hadn't ended. No rate was checked for a precursor of Mo, Ru or Hf, on a native oxide, or for any precursor on a layer.", "Of 30 random early layers that were searched again, twice as hard and from another seed, 28 (nine on conductors) were compared in r²SCAN+rVV10, as the other two had since been given another form. The full layer's count changed in 10 (36%), by one molecule in seven and by two in three, so its density is rough. At the same coverage the mean energy of adding moved by 0.05 eV on average (4% of its mean size), either way. The first molecule's moved by over 0.1 eV in five, and by 0.69 eV (32%) at most.", "Every molecule takes one form, that of the first on the clean face, and counts only if it lies about as close to the face as that. Later reactions, such as further bonds to the face or cross-links, are left out, as are the barriers to adding each molecule. The cell holds a whole number of molecules, so the density comes in steps of 0.56 per nm². A real layer has disorder and gaps that so small a cell can't show.", "Energies are electronic ones, extrapolated to no smearing, with no zero-point, thermal or entropy terms and no spin–orbit coupling. They hold for this slab and coverage, and the slab's size wasn't varied for this case.", "These are calculated steps on ideal slabs, and no forecast of whether or where a film grows, even where the methods agree. A rule that we built on such steps called 22 of 50 published cases of selective deposition rightly (44%), where always saying “no selectivity” gets 25."], "doubts": ["Some of these results are doubtful; see the notes after them."], "coverages": {"about": "An energy of adding is the equation's, for each molecule that was added since the row before, and is negative where that is favourable. Heights are those of each molecule's top atom above the clean face's four highest heavy atoms. The hidden share and the widest opening (a circle's diameter) are of the molecules' van der Waals spheres, seen from straight above. The spacing is the mean distance to the nearest molecule's foot. Charges are Bader's, for each molecule's largest fragment. All but the energies are r²SCAN+rVV10's.", "in_order": [{"molecules": 0, "per_nm2": 0.0, "dipole_e_Å": -0.25, "work_function_eV": 2.81}, {"molecules": 1, "per_nm2": 0.6, "energy_of_adding_eV": {"r²SCAN+rVV10": -2.14, "rev-vdW-DF2": -1.88, "optB88-vdW": -2.05, "RPBE": -1.11}, "bonds_to_the_face": {"N–Ti": {"for_each_molecule": 2.0, "mean_Å": 2.21}}, "heights_Å": [7.2], "spacing_Å": 13.4, "hidden_share": 0.13, "widest_opening_Å": 12.0, "charge_e": -0.8, "dipole_e_Å": -0.71, "work_function_eV": 3.25}, {"molecules": 2, "per_nm2": 1.1, "bonds_to_the_face": {"N–Ti": {"for_each_molecule": 2.0, "mean_Å": 2.2}}, "heights_Å": [7.1, 7.2], "spacing_Å": 4.3, "hidden_share": 0.26, "widest_opening_Å": 9.6, "charge_e": -0.77, "dipole_e_Å": -0.92, "work_function_eV": 3.46}, {"molecules": 3, "per_nm2": 1.7, "bonds_to_the_face": {"N–Ti": {"for_each_molecule": 2.0, "mean_Å": 2.2}}, "heights_Å": [6.9, 7.1, 7.2], "spacing_Å": 4.9, "hidden_share": 0.4, "widest_opening_Å": 7.9, "charge_e": -0.76, "dipole_e_Å": -1.09, "work_function_eV": 3.62}, {"molecules": 4, "per_nm2": 2.2, "bonds_to_the_face": {"N–Ti": {"for_each_molecule": 2.0, "mean_Å": 2.19}}, "heights_Å": [6.8, 6.9, 7.1, 7.2], "spacing_Å": 4.2, "hidden_share": 0.55, "widest_opening_Å": 7.5, "charge_e": -0.74, "dipole_e_Å": -1.16, "work_function_eV": 3.68}, {"molecules": 5, "per_nm2": 2.8, "bonds_to_the_face": {"N–Ti": {"for_each_molecule": 2.2, "mean_Å": 2.25}}, "heights_Å": [4.0, 6.8, 7.0, 7.1, 7.2], "spacing_Å": 3.7, "hidden_share": 0.72, "widest_opening_Å": 5.7, "charge_e": -0.73, "dipole_e_Å": -1.2, "work_function_eV": 3.71}, {"molecules": 6, "per_nm2": 3.4, "bonds_to_the_face": {"N–Ti": {"for_each_molecule": 2.0, "mean_Å": 2.18}}, "heights_Å": [6.8, 6.9, 7.1, 7.1, 7.1, 7.1], "spacing_Å": 4.2, "hidden_share": 0.8, "widest_opening_Å": 2.6, "charge_e": -0.71, "dipole_e_Å": -1.24, "work_function_eV": 3.76}, {"molecules": 7, "per_nm2": 3.9, "bonds_to_the_face": {"N–Ti": {"for_each_molecule": 2.0, "mean_Å": 2.18}}, "heights_Å": [6.4, 6.8, 6.9, 6.9, 7.2, 7.2, 7.2], "spacing_Å": 3.7, "hidden_share": 0.92, "widest_opening_Å": 1.4, "charge_e": -0.7, "dipole_e_Å": -1.31, "work_function_eV": 3.82}, {"molecules": 8, "per_nm2": 4.5, "bonds_to_the_face": {"N–Ti": {"for_each_molecule": 2.0, "mean_Å": 2.17}}, "heights_Å": [7.1, 7.1, 7.1, 7.1, 7.2, 7.2, 7.2, 7.2], "spacing_Å": 3.2, "hidden_share": 0.94, "widest_opening_Å": 1.2, "charge_e": -0.69, "dipole_e_Å": -1.3, "work_function_eV": 3.78}, {"molecules": 9, "per_nm2": 5.0, "is": "the full layer", "bonds_to_the_face": {"N–Ti": {"for_each_molecule": 2.0, "mean_Å": 2.17}}, "heights_Å": [6.8, 7.0, 7.0, 7.1, 7.1, 7.2, 7.2, 7.3, 7.3], "spacing_Å": 3.1, "hidden_share": 1.0, "widest_opening_Å": 0.3, "charge_e": -0.67, "dipole_e_Å": -1.3, "work_function_eV": 3.78}, {"molecules": 10, "per_nm2": 5.6, "is": "one more than the full layer", "bonds_to_the_face": {"N–Ti": {"for_each_molecule": 2.0, "mean_Å": 2.19}}, "heights_Å": [7.2, 7.2, 7.2, 7.2, 7.2, 7.2, 7.3, 7.3, 7.4, 7.4], "spacing_Å": 3.1, "hidden_share": 1.0, "widest_opening_Å": 0.3, "charge_e": -0.67, "dipole_e_Å": -1.31, "work_function_eV": 3.78}]}, "full_layer": {"criterion": "By our own criterion the layer is full once further molecules would each gain over 1.3 eV less than the first, on average. That is, roughly and within bounds of our own, how much more weakly a molecule could bind and still be taken up and stay at 200 °C.", "molecules": 9, "per_nm2": 5.0, "count_by_each_method_among_the_listed_coverages": {"r²SCAN+rVV10": 9, "rev-vdW-DF2": 8, "optB88-vdW": 9, "RPBE": 7}}, "values": [{"quantity": "the energy of adding the first molecule", "eV": {"r²SCAN+rVV10": -2.14, "rev-vdW-DF2": -1.88, "optB88-vdW": -2.05, "RPBE": -1.11}, "agreement": "The slab's 3 methods with dispersion agree on the sign, and span 0.26 eV, or 12% of r²SCAN+rVV10's value. RPBE, without dispersion, has the same sign as r²SCAN+rVV10."}, {"quantity": "the mean energy of adding a molecule, up to the full layer", "eV": {"r²SCAN+rVV10": -2.02, "rev-vdW-DF2": -1.74, "optB88-vdW": -2.04, "RPBE": -0.06}, "agreement": "The slab's 3 methods with dispersion agree on the sign, and span 0.30 eV, or 15% of r²SCAN+rVV10's value. RPBE, without dispersion, has the same sign as r²SCAN+rVV10."}], "notes": ["On a 3×3 mesh of k-points, r²SCAN+rVV10 moves the first molecule's energy by -0.05 eV (2%).", "On a 3×3 mesh of k-points, r²SCAN+rVV10 moves the full layer's mean energy by -0.02 eV (1%).", "optB88-vdW's values are less sure, since the program warned of the cell with 1 molecule, the cell with 2 molecules, the cell with 3 molecules, the cell with 4 molecules, the cell with 5 molecules, the cell with 6 molecules, the cell with 7 molecules, the cell with 8 molecules, the cell with 9 molecules, the cell with 10 molecules and the layer with a hole (density in vacuum).", "rev-vdW-DF2's values are less sure, since the program warned of the cell with 1 molecule, the cell with 2 molecules, the cell with 3 molecules, the cell with 4 molecules, the cell with 5 molecules, the cell with 6 molecules, the cell with 7 molecules, the cell with 8 molecules, the cell with 9 molecules, the cell with 10 molecules and the layer with a hole (density in vacuum).", "RPBE's values are less sure, since the program warned of the cell with 1 molecule, the cell with 2 molecules, the cell with 3 molecules, the cell with 4 molecules, the cell with 5 molecules, the cell with 6 molecules, the cell with 7 molecules, the cell with 8 molecules, the cell with 9 molecules, the cell with 10 molecules and the layer with a hole (density in vacuum)."], "structure": {"about": "The full layer as r²SCAN+rVV10 relaxed it, in Å, without the hydrogens on carbon. The vacuum lies along +z.", "cell_in_the_plane": [[13.36, 0.0], [0.0, 13.36]], "molecules": ["C 13.24 5.03 18.37; C 14.30 5.73 17.76; C 14.26 6.14 16.45; C 13.10 5.86 15.73; N 12.70 6.13 14.45; N 11.47 5.56 14.34; N 11.07 4.96 15.41; C 12.04 5.13 16.33; C 12.10 4.71 17.67", "C 11.20 7.80 18.52; C 12.31 8.54 18.05; C 12.42 8.96 16.74; C 11.40 8.60 15.86; N 11.19 8.83 14.53; N 10.00 8.22 14.28; N 9.46 7.63 15.29; C 10.29 7.85 16.33; C 10.17 7.46 17.67", "C 15.77 2.67 17.66; C 14.78 1.82 18.20; C 13.67 1.46 17.46; C 13.57 2.01 16.17; N 12.57 1.90 15.26; N 12.88 2.72 14.30; N 14.08 3.33 14.45; C 14.55 2.89 15.65; C 15.69 3.20 16.39", "C 11.38 11.92 17.80; C 10.40 11.15 18.45; C 9.33 10.63 17.76; C 9.28 10.88 16.39; N 8.37 10.49 15.47; N 8.77 10.98 14.33; N 9.94 11.67 14.42; C 10.28 11.64 15.73; C 11.35 12.19 16.44", "C 9.93 1.75 17.80; C 9.03 0.91 18.48; C 8.03 0.25 17.81; C 7.98 0.41 16.42; N 7.10 -0.09 15.51; N 7.49 0.34 14.35; N 8.62 1.11 14.41; C 8.92 1.20 15.73; C 9.88 1.93 16.43", "C 6.56 7.69 17.96; C 5.52 6.97 18.59; C 4.65 6.20 17.85; C 4.85 6.16 16.46; N 4.13 5.54 15.50; N 4.72 5.80 14.38; N 5.83 6.56 14.50; C 5.92 6.84 15.84; C 6.77 7.66 16.60", "C 4.36 13.24 17.62; C 4.98 12.22 18.36; C 5.38 11.04 17.77; C 5.14 10.92 16.40; N 5.41 9.89 15.55; N 4.99 10.25 14.38; N 4.42 11.50 14.38; C 4.51 11.94 15.66; C 4.11 13.14 16.27", "C 8.02 4.55 17.95; C 7.01 3.77 18.56; C 6.09 3.08 17.81; C 6.21 3.17 16.42; N 5.44 2.63 15.44; N 6.00 2.99 14.32; N 7.12 3.73 14.47; C 7.26 3.90 15.81; C 8.17 4.63 16.59", "C 1.52 11.52 17.74; C 2.07 10.43 18.44; C 2.54 9.31 17.78; C 2.40 9.31 16.39; N 2.75 8.35 15.49; N 2.33 8.78 14.34; N 1.74 10.01 14.39; C 1.80 10.38 15.69; C 1.37 11.52 16.37"], "atoms_of_the_face_that_they_are_bonded_to": "Ti 11.99 9.32 12.42; Ti 1.33 10.69 12.39; Ti 4.01 12.06 12.38; Ti 6.72 0.00 12.37; Ti 9.35 1.37 12.41; Ti -0.01 6.64 12.41; Ti 2.65 8.01 12.36; Ti 5.33 9.40 12.39; Ti 8.03 10.68 12.35; Ti 10.68 12.03 12.40; Ti 12.03 2.65 12.33; Ti 1.35 3.98 12.40; Ti 4.01 5.35 12.39; Ti 6.65 6.74 12.44; Ti 9.33 8.00 12.33; Ti 5.33 2.66 12.35; Ti 7.97 4.04 12.44; Ti 10.68 5.33 12.36"}, "notes_on_the_results": {"doubts": ["The program warned of the cell with 1 molecule (density in vacuum).", "The program warned of the cell with 2 molecules (density in vacuum).", "The program warned of the cell with 3 molecules (density in vacuum).", "The program warned of the cell with 4 molecules (density in vacuum).", "The program warned of the cell with 5 molecules (density in vacuum).", "The program warned of the cell with 6 molecules (density in vacuum).", "The program warned of the cell with 7 molecules (density in vacuum).", "The program warned of the cell with 8 molecules (density in vacuum).", "The program warned of the cell with 9 molecules (density in vacuum).", "The program warned of the cell with 10 molecules (density in vacuum).", "The program warned of the layer with a hole (density in vacuum)."]}, "run_times": ["search for a layer's packing with the learned potential PET-MAD and D3(BJ), 10 runs (173 to 290 atoms): 488 to 1,982 s each on 32 vCPUs (AMD EPYC, Intel Xeon).", "r²SCAN+rVV10 relaxation, with the learned potential PET-MAD choosing the steps, 3 runs (160 to 264 atoms): 111 to 653 s each on 16 vCPUs (AMD EPYC, Intel Xeon).", "r²SCAN+rVV10 single point, with a search for lower electronic states, 13 runs (160 to 290 atoms): 725 to 3,164 s each on 16 vCPUs (AMD EPYC, Intel Xeon).", "anneals by molecular dynamics, and relaxations with a learned potential, and not DFT, 10 runs (173 to 290 atoms): 63 to 232 s each on one shared H100.", "r²SCAN+rVV10 start of a relaxation, with the learned potential PET-MAD choosing the steps, 48 runs (173 to 290 atoms): 159 to 944 s each on 16 vCPUs (AMD EPYC, Intel Xeon).", "r²SCAN+rVV10 relaxation of a molecule in the DFT code, with the learned potential PET-MAD choosing the steps, 2 runs (2 to 14 atoms): 13 to 47 s each on 8 vCPUs (AMD EPYC).", "r²SCAN+rVV10 single point of a molecule in the DFT code, with a search for lower electronic states, 2 runs (2 to 14 atoms): 14 to 88 s each on 8 vCPUs (AMD EPYC, Intel Xeon).", "search for a layer's weakest molecule with the learned potential PET-MAD and D3(BJ) (277 atoms): 177 s on 16 vCPUs (Intel Xeon).", "rev-vdW-DF2 single point, with a search for lower electronic states, 12 runs (160 to 290 atoms): 275 to 1,325 s each on 16 vCPUs (AMD EPYC, Intel Xeon).", "optB88-vdW single point, with a search for lower electronic states, 12 runs (160 to 290 atoms): 341 to 1,404 s each on 16 vCPUs (AMD EPYC, Intel Xeon).", "RPBE single point, with a search for lower electronic states, 12 runs (160 to 290 atoms): 389 to 1,205 s each on 16 vCPUs (AMD EPYC, Intel Xeon).", "rev-vdW-DF2 single point of a molecule in the DFT code, with a search for lower electronic states, 2 runs (2 to 14 atoms): 14 to 21 s each on 8 vCPUs (AMD EPYC).", "optB88-vdW single point of a molecule in the DFT code, with a search for lower electronic states, 2 runs (2 to 14 atoms): 14 to 37 s each on 8 vCPUs (AMD EPYC, Intel Xeon).", "RPBE single point of a molecule in the DFT code, with a search for lower electronic states, 2 runs (2 to 14 atoms): 7 to 14 s each on 8 vCPUs (AMD EPYC).", "r²SCAN+rVV10 single point, with a search for lower electronic states, 3 runs (160 to 277 atoms): 1,018 to 1,622 s each on 32 vCPUs (AMD EPYC, Intel Xeon)."]}